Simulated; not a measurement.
{"formula": "C2H18CoN2O12S2", "space_group": "P-1", "property": "orbital make-up of the electronic states", "method": {"name": "r²SCAN+U+rVV10 (U = 2.3 eV on Co), with Löwdin's projections of the states", "program": "our DFT code", "known_error": "In our tests on eleven compounds of Cr to Ni, VASP's U, which acts on other orbitals than our DFT code's, gave the d states 1 to 9 points more of the valence edge, in one made the lowest empty state another band's, and moved the d states' centre up by up to 0.4 eV and the anion's p down by up to 0.6 in the five where those were compared, while another choice of orbitals often changes a share by 10 to 60% of itself."}, "notes": ["Our DFT code projects the states on free atoms' orbitals, made orthogonal by Löwdin's method, and our own script averages over energy, so counts and shares are approximate.", "A shell's centre is the mean energy of the middle 80% of its filled states, over all its element's atoms, and its marks are the means around their 10% and 90% points. Its count includes its share of the bonds, so a formally empty shell has one too.", "What a shell has below the lowest energy that is counted, as in the 2s bands of N, O and F, is left out, so its count can be short.", "Energies are from the valence-band top, and states are counted down to −12 eV. A shell may have gaps between its marks, so its centre is a mean and needn't be a level. Weight in a distant band can pull a mark far out, and the centre too.", "The U lowers the filled states of the shell that it acts on and raises the empty ones, so these figures depend on its size.", "The shares of the highest filled and the lowest empty state are means over any states that are degenerate with them. Those within 0.3 eV can differ, since a flatter band nearby can outweigh that state.", "The rest of the states lies in shells that aren't named, such as most elements' outer s, or in no orbital, as between the atoms. Most metals' empty p shells aren't projected on, so their neighbours' counts and shares take in part of that weight.", "The remaining notes are on the crystal's structure and ground state.", "In our tests on oxides, the gap in r²SCAN with a U missed measured ones by 0.5 eV on average, and was about as often too wide as too narrow.", "r²SCAN+U+rVV10 can choose the wrong magnetic order, or give one to a crystal that really has none."], "caution": "The crystal's structure or ground state is in some doubt; see the notes after the results.", "values": {"filled_shells": {"N 2p": {"electrons_per_atom": 3.9, "centre_eV": -7.49, "lower_mark_eV": -9.6, "upper_mark_eV": -4.3}, "H 1s": {"electrons_per_atom": 0.5, "centre_eV": -7.0, "lower_mark_eV": -9.7, "upper_mark_eV": -3.6}, "Co 3d": {"electrons_per_atom": 7.2, "centre_eV": -2.1, "lower_mark_eV": -5.3, "upper_mark_eV": -0.2}, "C 2p": {"electrons_per_atom": 2.9, "centre_eV": -5.57, "lower_mark_eV": -9.2, "upper_mark_eV": -3.2}, "S 3p": {"electrons_per_atom": 1.2, "centre_eV": -6.53, "lower_mark_eV": -7.9, "upper_mark_eV": -4.2}, "O 2p": {"electrons_per_atom": 5.0, "centre_eV": -3.75, "lower_mark_eV": -7.7, "upper_mark_eV": -1.0}}, "shares_within_0.3_eV_of_the_valence_band_top_percent": {"Co 3d": 76, "O 2p": 23, "the rest": 1}, "shares_within_0.3_eV_of_the_conduction_band_bottom_percent": {"Co 3d": 95, "O 2p": 3, "the rest": 1}, "shares_of_the_highest_filled_state_percent": {"Co 3d": 73, "O 2p": 26, "the rest": 1}, "shares_of_the_lowest_empty_state_percent": {"Co 3d": 95, "O 2p": 3, "the rest": 1}, "other_spins_edge_below_the_valence_band_top_eV": 0.48, "other_spins_edge_above_the_conduction_band_bottom_eV": 1.35, "top_and_bottom_have_opposite_spins": false}, "structure": {"cell": {"a": 6.762, "b": 6.949, "c": 7.18, "alpha": 75.03, "beta": 71.01, "gamma": 79.16}, "sites": [["N", "2i", 0.3173, 0.4927, 0.7602], ["H", "2i", 0.0455, 0.7551, 0.3485], ["H", "2i", 0.1641, 0.6253, 0.1867], ["H", "2i", 0.1964, 0.5934, 0.7204], ["H", "2i", 0.2461, 0.9562, 0.6277], ["H", "2i", 0.2543, 0.3755, 0.8752], ["H", "2i", 0.365, 0.3318, 0.5373], ["H", "2i", 0.4032, 0.9461, 0.7466], ["H", "2i", 0.4028, 0.5632, 0.8125], ["H", "2i", 0.4175, 0.6912, 0.3695], ["Co", "1a", 0, 0, 0], ["C", "2i", 0.4569, 0.4136, 0.584], ["S", "2i", 0.2054, 0.2181, 0.2537], ["O", "2i", 0.0036, 0.7419, 0.6026], ["O", "2i", 0.0687, 0.7483, 0.2079], ["O", "2i", 0.1758, 0.1767, 0.0707], ["O", "2i", 0.2583, 0.9231, 0.7648], ["O", "2i", 0.3206, 0.3973, 0.1855], ["O", "2i", 0.3282, 0.0449, 0.3489]], "relaxed_in": "r²SCAN+U+rVV10 (U = 2.3 eV on Co)", "starting_structure": "a measured one from the Crystallography Open Database"}, "ground_state": {"method": "r²SCAN+U+rVV10", "program": "our DFT code", "energy_above_hull_meV_per_atom": 50, "magnetic_order": "ferromagnetic", "kind_of_order_is_decided_in_this_method": false}, "notes_on_the_results": {"notes": ["The remaining notes are on the crystal's structure and ground state.", "The magnetic order is undecided, since the lowest states are too close to rank with confidence.", "The electrons with a U may settle in several states, and this is the lowest that a search found in this cell."]}, "run_times": {"this_property": ["Our DFT code, r²SCAN+U+rVV10 single point with density of states (37 atoms, 4×4×4 k-mesh, 9×9×9 k-mesh for the density of states, spin-polarised): 2.7 min on 16 vCPUs (AMD EPYC)."]}}